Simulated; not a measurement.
{"formula": "Sc3GaO6", "space_group": "Cmc2_1", "property": "effective masses", "method": {"name": "r²SCAN without spin–orbit coupling or phonons, as the bare bands' conductivity masses, averaged over each edge's carriers at 300 K", "program": "The DFT code and BoltzTraP2 26.3.1"}, "notes": ["A carrier's mass is the harmonic mean over directions.", "The distance to the next band is the least at one k-point, among the states within 0.1 eV of the edge.", "Coordinates of k are in the reciprocal axes of the conventional cell.", "The remaining notes are on the crystal's structure and ground state.", "The gap in r²SCAN is typically 20 to 30% too narrow, by our tests."], "caution": "Some of these results are doubtful; see the notes after them.", "values": {"electron_mass_mₑ": 4.1, "electron_masses_by_direction_mₑ": {"along c": 2.5, "along a": 4.7, "along b": 7.5}, "electron_density_of_states_mass_mₑ": 11, "effective_density_of_conduction_states_at_300_K_per_cm3": 9.5e+20, "conduction_bottom_at": "near k = (0.35, 0, 0.42)", "distance_to_the_next_conduction_band_eV": 0.0, "hole_mass_mₑ": 1.5, "hole_masses_by_direction_mₑ": {"along a": 0.65, "along b": 3.7, "along c": 4.4}, "hole_density_of_states_mass_mₑ": 2.0, "effective_density_of_valence_states_at_300_K_per_cm3": 7.3e+19, "valence_top_at": "zone-boundary point k = (0, 1, 0)", "distance_to_the_next_valence_band_eV": 0.09}, "structure": {"cell": {"a": 8.285, "b": 10.42, "c": 5.117}, "sites": [["Sc", "4a", 0, 0.0995, 0], ["Sc", "8b", 0.1929, 0.3967, 0.0573], ["Ga", "4a", 0, 0.3038, 0.5798], ["O", "4a", 0, 0.2844, 0.227], ["O", "4a", 0, 0.4625, 0.7453], ["O", "8b", 0.1617, 0.0236, 0.2779], ["O", "8b", 0.1639, 0.2288, 0.7737]], "relaxed_in": "r²SCAN", "starting_structure": "a calculated one from the Alexandria database"}, "ground_state": {"method": "r²SCAN", "program": "dft", "energy_above_hull_meV_per_atom": 61, "magnetic_order": "none"}, "notes_on_the_results": {"notes": ["The conduction band comes within 0.02 eV of its bottom at a point near k = (0, 0, 0.47) too.", "HSE06 puts the conduction bottom at Γ, so the electrons' masses may differ from these.", "The remaining notes are on the crystal's structure and ground state.", "Another structure of this formula, one from Alexandria in space group R-3, lies 50 meV per atom below the crystal."], "on_the_method": {"known_error": "We have no test on bands as narrow as its electrons', whose masses depend strongly on the functional, and whose real carriers often hop as small polarons, while in our tests the holes' masses of nine semiconductors were 13% off HSE06's."}}, "run_times": {"this_property": ["r²SCAN single point with band energies, 6 runs (20 atoms, 48 k-points): from 11 s (bands at 48 k-points) to 32 s (bands at 320 k-points) on 16 vCPUs (AMD EPYC), summing to 2.3 min.", "r²SCAN single point with band energies (20 atoms, 48 k-points, bands at 1 k-point): 13 s on 4 vCPUs (AMD EPYC).", "BoltzTraP2, band interpolation and Boltzmann transport (20 atoms, 8 bands, 625 irreducible k-points): 17 s on 4 vCPUs (AMD EPYC).", "Together these used 39 vCPU-minutes."]}}